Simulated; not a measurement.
{"formula": "Sb2Te2Se", "space_group": "R-3m", "property": "relaxed structure and ground state", "method": {"name": "AM05", "program": "VASP 6.6.1", "in_general": "The crystal is relaxed with density functional theory in VASP, a plane-wave PAW code, using AM05, a GGA functional, with spin. DFT starts from a learned potential's guess (PET-MAD or PET-OMat) where that lies near the starting structure, and from the starting structure too where the guess goes far. A few collinear magnetic orders are tried wherever a moment survives, and the relaxation keeps the starting symmetry unless such an order lowers it. All this is at 0 K, for perfectly ordered crystals, without zero-point energy, spin–orbit coupling, a Hubbard U or long-range dispersion forces. VASP gives the energies, forces and stresses, and our own optimiser moves the atoms and the cell, with the stress corrected for the finite cutoff."}, "values": {"volume_Å3_per_atom": 30.55, "density_g_per_cm3": 6.28, "formation_energy_eV_per_atom": -0.181, "band_gap_eV": 0.0, "magnetic_order": "none"}, "structure": {"cell": {"a": 4.186, "c": 30.193}, "sites": [["Sb", "6c", 0, 0, 0.3918], ["Te", "6c", 0, 0, 0.2175], ["Se", "3a", 0, 0, 0]], "relaxed_in": "AM05", "starting_structure": "a measured one from the Crystallography Open Database", "before_relaxation": {"space_group": "R-3m", "cell": {"a": 4.188, "c": 29.937}, "sites": [["Sb", "6c", 0, 0, 0.3942], ["Te", "6c", 0, 0, 0.2146], ["Se", "3a", 0, 0, 0]]}}, "measured": ["Measured at 302 K: a = 4.188 Å and c = 29.937 Å (Anderson and Krause, Acta Crystallographica B, 1974; COD 9007591). The relaxed volume is 0.8% larger. In the measured cell, the relaxed fractional coordinates put every atom within 0.09 Å of its measured place."], "notes_on_the_results": {"notes": ["Relaxed Sb₂Te₂Se: space group R-3m, 5 atoms in the primitive cell, 30.55 Å³ per atom, 6.28 g/cm³", "Neighbours: Sb has 3 Te at 2.97 Å and 3 Se at 2.99 Å [SbTe₃Se₃ octahedron]. Te has 3 Sb at 2.97 Å. Se has 6 Sb at 2.99 Å.", "The strongest bonds, judged by their lengths, form layers, and the shortest contact between those is Te–Te at 3.91 Å.", "DFT ends in this structure both from the starting structure and from a learned potential's guess.", "Formation energy: −0.181 eV per atom, from rhombohedral Sb (space group R-3m), trigonal Te (space group P3_121) and trigonal Se (space group P3_121).", "Magnetism: no moments survive from a start with parallel spins.", "Band gap (AM05): none, or under 0.05 eV, as the valence and conduction bands touch or nearly do. They are at most 0.04 eV apart, and the search goes no further. The density of states at the Fermi level, averaged over about 0.1 eV, is under 0.02 per eV per atom."]}, "run_times": {"this_calculation": ["VASP, AM05 single point, 2 runs (5 atoms, 49 k-points, spin-polarised, light settings): 18 to 25 s each on 16 vCPUs (AMD EPYC).", "The learned potential PET-OMat, finite-difference Hessian to precondition DFT's relaxation, 7 runs (5 atoms): 9 to 11 s each on 4 vCPUs (AMD EPYC), summing to 69 s.", "VASP, AM05 relaxation, 7 runs (5 atoms): from 61 s (100 k-points, 3 steps) to 6.9 min (100 k-points, 8 steps) on 16 vCPUs, summing to 17 min.", "VASP, AM05 single point with band energies (5 atoms, 392 k-points, bands at 411 k-points): 2.3 min on 16 vCPUs (Intel Xeon).", "Together these used 5.5 vCPU-hours."]}}